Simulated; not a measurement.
{"formula": "Ag2GeTe2S", "space_group": "Cmc2_1", "property": "point defect", "of": {"defect": "N on Te's site"}, "method": {"name": "HSE06 supercell at one k-point, with the atoms held where r²SCAN+rVV10 left them after a search in PBEsol, and corrected for its size", "program": "VASP 6.6.1, with our DFT code for the band gap and the permittivities, and pydefect 0.10.1 for the correction"}, "notes": ["Charges from +1 to −1 were calculated, in a supercell of 48 atoms whose images lie 10.0 Å apart. There, at one mean-value k-point, away from Γ, VASP relaxed eight defect structures with PBEsol, and then, with r²SCAN+rVV10, the best at each charge that the defect held. A relaxation stops, often at its first step in the second functional, once it is predicted to gain under 4 meV more in the first or 8 meV in the second, and that gain is counted. One that runs out of steps may have up to 50 meV left. The size correction (after Kumagai and Oba) uses a static permittivity of 12.4 to 16.2 by axis, from our DFT code's perturbation theory with r²SCAN. That functional gives this crystal a direct gap of only 0.48 eV, so the permittivity is a rough one, from a coarse k-mesh that avoids the points of high symmetry.", "Only the nearest neighbours are listed, so longer bonds may be left out.", "A shallow level's depth isn't the hybrid's own, since the model takes its mass and permittivity from the study in r²SCAN.", "The remaining notes are on the crystal's structure and ground state.", "r²SCAN+rVV10 puts Cu's and Ag's filled d levels too high, so such a compound's gap is typically 0.6 to 1.1 eV too narrow, and can close."], "values": {"host_band_gap_eV": 0.68, "stable_charges": [0, -1], "transition_levels": [{"charges": "0/-1", "above_valence_band_eV": 0.05, "below_conduction_band_eV": 0.63, "kind": "shallow acceptor"}]}, "structure": {"cell": {"a": 13.102, "b": 7.352, "c": 6.824}, "sites": [["Ag", "8b", 0.1386, 0.1679, 0], ["Ge", "4a", 0, 0.355, 0.4977], ["Te", "8b", 0.1633, 0.1932, 0.3988], ["S", "4a", 0, 0.3616, 0.8517]], "relaxed_in": "r²SCAN+rVV10", "starting_structure": "a calculated one from the Alexandria database"}, "ground_state": {"method": "r²SCAN+rVV10", "program": "our DFT code", "energy_above_hull_meV_per_atom": 59, "magnetic_order": "none"}, "notes_on_the_results": {"notes": ["VASP then ran HSE06 on two of the defect's structures and on the perfect cell, with the atoms held. Those are the states that were stable in r²SCAN or might become so, and the hybrid hasn't tested any other charge. The valence-band top is the perfect cell's highest level, moved by r²SCAN's step from its k-point to the true top, and the gap of 0.7 eV is HSE06's by our DFT code. These values leave out spin–orbit coupling, which narrows the ground state's gap by 0.03 eV.", "As the Fermi level rises through the gap, the defect's charge goes from 0 to −1. (0/−1) is shallow: no deeper state of its hole was found, and a hydrogen-like model with a calculated band mass of 0.75 free-electron masses binds it by roughly 0.052 eV. No positive state was found to be stable in the gap.", "Counting from the valence-band top, the study from r²SCAN+rVV10's energies, in the same gap, has (0/−1) shallow, about 0.052 eV from the valence-band top by a hydrogen-like model.", "At a charge of −1, it has 1 Ge at 1.77 Å and 3 Ag at 2.22 to 2.25 Å, where Te had 1 Ge at 2.54 Å and 3 Ag at 2.75 to 2.87 Å, and lies 0.3 Å off the site, and 2 Ag atoms have moved 0.7 to 0.8 Å towards the defect's site."], "on_the_method": {"known_error": "Only two deep acceptors' levels were checked, which were 0.06 and 0.13 eV deeper than measured."}}, "run_times": {"this_property": ["Our DFT code, r²SCAN single point, 2 runs (12 atoms): 17 s (36 k-points) and 28 s (120 k-points) on 4 vCPUs (AMD EPYC).", "Our DFT code, r²SCAN single point with band energies, 2 runs (12 atoms, 72 k-points): 29 s (bands at 22 k-points) and 3.0 min (bands at 86 k-points) on 4 vCPUs (AMD EPYC).", "Our DFT code, HSE06 single point with band energies, 2 runs (12 atoms, 48 k-points): 3.8 min (bands at 4 k-points) and 3.8 min (bands at 5 k-points) on 16 vCPUs (AMD EPYC).", "Our DFT code, HSE06 single point (12 atoms, 48 k-points): 2.4 min on 16 vCPUs (AMD EPYC).", "Our DFT code, r²SCAN single point with band energies (12 atoms, 64 k-points, bands at 4 k-points): 19 s on 4 vCPUs (AMD EPYC).", "Our DFT code, r²SCAN DFPT permittivity and Born charges with their ground state (12 atoms, 36 k-points): 4.6 min on 16 vCPUs (AMD EPYC).", "Our DFT code, r²SCAN DFPT Γ-point phonons with their ground state (12 atoms, 36 k-points): 36 min on 16 vCPUs (AMD EPYC).", "pydefect, finite-size charge corrections, 8 runs: 2 s each on 4 vCPUs (Intel Xeon), summing to 16 s.", "Its runs, timed or not, include those on the perfect crystal, and the semilocal search for the defect's structures."]}}